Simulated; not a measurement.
{"formula": "AgSbS2", "space_group": "C2/c", "property": "infrared spectrum", "method": {"name": "r²SCAN, from the harmonic vibrations at Γ and the Born charges", "program": "dft", "known_error": "In our tests of r²SCAN on 200 measured infrared and Raman lines of 41 crystals, half of the frequencies were within 1.6% and nine in ten within 7%, soft ones worst, but no intensity was compared with a measurement."}, "notes": ["By symmetry, the optical modes are 10Ag + 11Bg, seen in Raman spectra alone; and 12Au + 12Bu, seen in infrared spectra alone.", "Only a few kinds of bond are examined in naming a mode's motion, so it may also stretch others.", "The lines are at their harmonic, transverse frequencies. Stability away from Γ wasn't calculated. Intensities are areas, averaged over directions and for a mole of the formula as it's written. A relative one has the largest as 100, and is null where symmetry forbids the line. Brackets give the direction of the field that is absorbed. Only the main shares of the kinetic energy are given.", "The values leave out spin–orbit coupling.", "The remaining notes are on the crystal's structure and ground state.", "r²SCAN puts Cu's and Ag's filled d levels too high, so such a compound's gap is typically 0.6 to 1.1 eV too narrow, and can close."], "caution": "Some of these results are doubtful; see the notes after them.", "structure": {"cell": {"a": 12.797, "b": 4.626, "c": 13.273, "beta": 98.65}, "sites": [["Ag", "4a", 0, 0, 0], ["Ag", "4e", 0, 0.4914, 0.25], ["Sb", "8f", 0.2452, 0.0246, 0.8723], ["S", "8f", 0.1088, 0.3074, 0.4142], ["S", "8f", 0.1439, 0.1524, 0.699]], "relaxed_in": "r²SCAN", "starting_structure": "a calculated one from the Materials Project"}, "values": {"infrared_active_lines": 24, "strongest_line_cm-1": 278, "its_intensity_km_per_mol": 288, "total_intensity_km_per_mol": 1159, "highest_polar_longitudinal_frequency_cm-1": 336, "lines": [{"frequency_cm-1": 29, "symmetry": "Ag", "relative_intensity": null, "raman_active": true, "kinetic_energy": "Ag 55%, Sb 29%, S 15%"}, {"frequency_cm-1": 31, "symmetry": "Bg", "relative_intensity": null, "raman_active": true, "kinetic_energy": "Sb 46%, Ag 36%, S 18%"}, {"frequency_cm-1": 32, "symmetry": "Bu (⊥ b)", "relative_intensity": 2, "raman_active": false, "kinetic_energy": "Ag 82%"}, {"frequency_cm-1": 41, "symmetry": "Au (∥ b)", "relative_intensity": 0, "raman_active": false, "kinetic_energy": "Ag 82%"}, {"frequency_cm-1": 44, "symmetry": "Au (∥ b)", "relative_intensity": 0, "raman_active": false, "kinetic_energy": "Ag 85%"}, {"frequency_cm-1": 45, "symmetry": "Bu (⊥ b)", "relative_intensity": 2, "raman_active": false, "kinetic_energy": "Ag 82%"}, {"frequency_cm-1": 49, "symmetry": "Au (∥ b)", "relative_intensity": 0, "raman_active": false, "kinetic_energy": "Ag 82%"}, {"frequency_cm-1": 52, "symmetry": "Bg", "relative_intensity": null, "raman_active": true, "kinetic_energy": "Ag 84%"}, {"frequency_cm-1": 57, "symmetry": "Bu (⊥ b)", "relative_intensity": 4, "raman_active": false, "kinetic_energy": "Ag 70%, Sb 24%"}, {"frequency_cm-1": 60, "symmetry": "Ag", "relative_intensity": null, "raman_active": true, "kinetic_energy": "Sb 56%, Ag 29%"}, {"frequency_cm-1": 61, "symmetry": "Bg", "relative_intensity": null, "raman_active": true, "kinetic_energy": "Sb 80%, S 19%"}, {"frequency_cm-1": 69, "symmetry": "Bu (⊥ b)", "relative_intensity": 3, "raman_active": false, "kinetic_energy": "Ag 79%"}, {"frequency_cm-1": 69, "symmetry": "Ag", "relative_intensity": null, "raman_active": true, "kinetic_energy": "Sb 76%"}, {"frequency_cm-1": 69, "symmetry": "Au (∥ b)", "relative_intensity": 0, "raman_active": false, "kinetic_energy": "Sb 41%, Ag 41%, S 18%"}, {"frequency_cm-1": 80, "symmetry": "Bg", "relative_intensity": null, "raman_active": true, "kinetic_energy": "Ag 50%, Sb 28%, S 23%"}, {"frequency_cm-1": 96, "symmetry": "Au (∥ b)", "relative_intensity": 5, "raman_active": false, "kinetic_energy": "Sb 51%, Ag 33%, S 16%"}, {"frequency_cm-1": 97, "symmetry": "Bu (⊥ b)", "relative_intensity": 1, "raman_active": false, "kinetic_energy": "Sb 68%, Ag 16%, S 16%"}, {"frequency_cm-1": 104, "symmetry": "Bg", "relative_intensity": null, "raman_active": true, "kinetic_energy": "Sb 81%, S 17%"}, {"frequency_cm-1": 105, "symmetry": "Bu (⊥ b)", "relative_intensity": 4, "raman_active": false, "kinetic_energy": "Ag 39%, Sb 36%, S 25%"}, {"frequency_cm-1": 112, "symmetry": "Au (∥ b)", "relative_intensity": 1, "raman_active": false, "kinetic_energy": "Sb 72%, S 20%"}, {"frequency_cm-1": 115, "symmetry": "Ag", "relative_intensity": null, "raman_active": true, "kinetic_energy": "Sb 83%, S 17%"}, {"frequency_cm-1": 172, "symmetry": "Ag", "relative_intensity": null, "raman_active": true, "kinetic_energy": "S 95%"}, {"frequency_cm-1": 174, "symmetry": "Bu (⊥ b)", "relative_intensity": 84, "raman_active": false, "kinetic_energy": "S 71%, Ag 20%", "motion": "stretches Ag–S"}, {"frequency_cm-1": 178, "symmetry": "Bg", "relative_intensity": null, "raman_active": true, "kinetic_energy": "S 76%, Ag 19%", "motion": "stretches Ag–S"}, {"frequency_cm-1": 186, "symmetry": "Au (∥ b)", "relative_intensity": 0, "raman_active": false, "kinetic_energy": "S 88%", "motion": "stretches Ag–S"}, {"frequency_cm-1": 190, "symmetry": "Ag", "relative_intensity": null, "raman_active": true, "kinetic_energy": "S 82%, Sb 16%", "motion": "stretches Ag–S"}, {"frequency_cm-1": 193, "symmetry": "Au (∥ b)", "relative_intensity": 35, "raman_active": false, "kinetic_energy": "S 87%", "motion": "stretches Ag–S"}, {"frequency_cm-1": 193, "symmetry": "Bg", "relative_intensity": null, "raman_active": true, "kinetic_energy": "S 94%", "motion": "stretches Ag–S"}, {"frequency_cm-1": 201, "symmetry": "Bu (⊥ b)", "relative_intensity": 12, "raman_active": false, "kinetic_energy": "S 88%", "motion": "stretches Ag–S"}, {"frequency_cm-1": 255, "symmetry": "Ag", "relative_intensity": null, "raman_active": true, "kinetic_energy": "S 94%", "motion": "stretches Sb–S and Ag–S"}, {"frequency_cm-1": 257, "symmetry": "Au (∥ b)", "relative_intensity": 67, "raman_active": false, "kinetic_energy": "S 90%", "motion": "stretches Sb–S"}, {"frequency_cm-1": 258, "symmetry": "Bg", "relative_intensity": null, "raman_active": true, "kinetic_energy": "S 86%"}, {"frequency_cm-1": 268, "symmetry": "Ag", "relative_intensity": null, "raman_active": true, "kinetic_energy": "S 94%", "motion": "stretches Sb–S and Ag–S"}, {"frequency_cm-1": 271, "symmetry": "Bu (⊥ b)", "relative_intensity": 30, "raman_active": false, "kinetic_energy": "S 81%, Sb 19%", "motion": "stretches Sb–S"}, {"frequency_cm-1": 277, "symmetry": "Ag", "relative_intensity": null, "raman_active": true, "kinetic_energy": "S 86%", "motion": "stretches Sb–S"}, {"frequency_cm-1": 278, "symmetry": "Au (∥ b)", "relative_intensity": 0, "raman_active": false, "kinetic_energy": "S 85%", "motion": "stretches Sb–S"}, {"frequency_cm-1": 278, "symmetry": "Bu (⊥ b)", "relative_intensity": 100, "raman_active": false, "kinetic_energy": "S 83%", "motion": "stretches Sb–S"}, {"frequency_cm-1": 281, "symmetry": "Bg", "relative_intensity": null, "raman_active": true, "kinetic_energy": "S 86%", "motion": "stretches Ag–S and Sb–S"}, {"frequency_cm-1": 296, "symmetry": "Au (∥ b)", "relative_intensity": 15, "raman_active": false, "kinetic_energy": "S 78%", "motion": "stretches Ag–S"}, {"frequency_cm-1": 300, "symmetry": "Bu (⊥ b)", "relative_intensity": 12, "raman_active": false, "kinetic_energy": "S 75%, Ag 16%", "motion": "stretches Ag–S"}, {"frequency_cm-1": 305, "symmetry": "Bg", "relative_intensity": null, "raman_active": true, "kinetic_energy": "S 85%", "motion": "stretches Sb–S"}, {"frequency_cm-1": 312, "symmetry": "Ag", "relative_intensity": null, "raman_active": true, "kinetic_energy": "S 89%", "motion": "stretches Sb–S"}, {"frequency_cm-1": 317, "symmetry": "Bg", "relative_intensity": null, "raman_active": true, "kinetic_energy": "S 87%", "motion": "stretches Sb–S"}, {"frequency_cm-1": 321, "symmetry": "Au (∥ b)", "relative_intensity": 5, "raman_active": false, "kinetic_energy": "S 82%", "motion": "stretches Ag–S and Sb–S"}, {"frequency_cm-1": 325, "symmetry": "Bu (⊥ b)", "relative_intensity": 20, "raman_active": false, "kinetic_energy": "S 84%", "motion": "stretches Sb–S and Ag–S"}]}, "ground_state": {"method": "r²SCAN", "program": "dft", "energy_above_hull_meV_per_atom": 0, "magnetic_order": "none"}, "notes_on_the_results": {"notes": ["The second strongest line, at 174 cm⁻¹, is 84% as strong as the strongest, so a small error could make them change places.", "The Born charges, as means over directions and each element's atoms, are 0.97 for Ag, 3.10 for Sb and −2.03 for S. A line's dipole needn't follow from the mean Born charges, since their principal values run from 0.38 to 1.42 for Ag, from 1.98 to 4.41 for Sb and from −3.35 to −1.28 for S.", "The remaining notes are on the crystal's structure and ground state.", "The crystal's relaxation began in space group Cc with 16 atoms in the primitive cell, and ended within 0.03 Å of the higher symmetry of space group C2/c.", "Learned potentials relaxed some other structures of this formula and put them higher, and DFT didn't calculate them, so one may still be lower."]}, "run_times": {"this_property": ["r²SCAN DFPT Γ-point phonons, permittivity and Born charges with their ground state (16 atoms, 40 k-points, further k-points of its own for the field's response): 2.1 min on 16 vCPUs (AMD EPYC)."]}}